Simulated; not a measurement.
{"formula": "SrLa2Ta2N6", "space_group": "I4/mmm", "property": "refractive index and optical absorption", "method": {"name": "r²SCAN by independent particles, moved to HSE06's gap, without excitons, local fields, phonons or spin–orbit coupling", "program": "dft", "known_error": "In our tests on 54 crystals with direct gaps over 1.2 eV, it missed the refractive index measured below the gap by 3% on average, while Abbe numbers were about a quarter too high, and absorption near the edge was often only half the measured."}, "notes": ["r²SCAN misplaces the f levels of La, so the transitions from or to them are unreliable.", "Coordinates of k are in the reciprocal axes of the conventional cell."], "caution": "The crystal's structure or ground state is in some doubt; see the notes after the results.", "values": {"refractive_index_at_long_wavelengths": 2.94, "electronic_permittivity": 8.67, "refractive_index_at_589_nm": 3.12, "refractive_index_at_589_nm_by_polarisation": {"across c": 3.16, "along c": 3.07}, "birefringence_at_long_wavelengths": 0.234, "birefringence_at_589_nm": 0.09, "abbe_number": null, "onset_of_direct_absorption_at_1_per_μm_eV": 1.56, "onset_above_band_gap_eV": 0.72, "onset_of_direct_absorption_at_10_per_μm_eV": 1.83, "direct_absorption_at_589_nm_per_μm": 9.3, "efficiency_of_an_ideal_solar_cell_0.5_μm_thick_by_direct_absorption_percent": 14.9}, "structure": {"cell": {"a": 4.079, "c": 20.369}, "sites": [["Sr", "2a", 0, 0, 0], ["La", "4e", 0, 0, 0.1794], ["Ta", "4e", 0, 0, 0.3957], ["N", "4e", 0, 0, 0.3021], ["N", "8g", 0, 0.5, 0.0895]], "relaxed_in": "r²SCAN", "starting_structure": "a calculated one, made by putting other elements into a structure from the Materials Project or the Crystallography Open Database and relaxing it with the learned potential PET-OMat"}, "ground_state": {"method": "r²SCAN", "program": "dft", "energy_above_hull_meV_per_atom": 0, "magnetic_order": "none"}, "notes_on_the_results": {"notes": ["Every transition is moved up by 0.43 eV, which makes the least direct gap 0.87 eV, as in HSE06. The band gap in HSE06 is 0.84 eV, and without phonons nothing is absorbed between the two.", "The transition across r²SCAN's least direct gap, at the zone-boundary point k = (0.5, 0.5, 0), is forbidden or nearly so: its Kane energy 2|p|²/m is under 0.01 eV. No transition at that point up to 3.0 eV higher has a mean Kane energy of 1 eV.", "Direct absorption that is under 1 per μm, but can still matter in a thick piece, begins at the least direct gap of 0.87 eV.", "Some polarisation reaches 1 per μm at 1.55 eV, and at 2.25 eV all of them do, a spread of 0.70 eV. By axis, it is first reached at 1.55 eV across c and 2.25 eV along c.", "Up to 8 eV, the mean ε₂, smoothed, has a peak of 10 at 4.3 eV.", "Light of 589 nm lies above the direct gap, so the index there is the real part of a complex one, which we haven't tested and which can change fast with the wavelength. The mean index doesn't rise from 656 nm to 486, where it is 3.22 and 3.16, so it has no Abbe number.", "Sunlight (AM1.5G) offers 52.5 mA/cm² above the band gap of 0.84 eV, of which a film 500 nm thick on a mirror, with no reflection at its front, absorbs 29.9. With only the radiative loss of a perfect absorber with that gap, a film's efficiency would be 14.9%.", "The onsets share the error of HSE06's gap. In our tests on 27 semiconductors to which it gave under 1 eV, HSE06 missed the measured gap by 0.2 eV on average.", "The remaining notes are on the crystal's structure and ground state.", "In r²SCAN, a gap as narrow as this crystal's is often half the real one, or less."]}, "run_times": {"this_property": ["HSE06 single point with band energies (11 atoms, 147 k-points, bands at 3 k-points): 18 s on 16 vCPUs (AMD EPYC).", "HSE06 single point (11 atoms, 147 k-points): 32 s on 16 vCPUs (AMD EPYC).", "r²SCAN single point with independent-particle optics, 2 runs (11 atoms, 243 k-points): 12 s (1 k-point for the optics, 53 empty bands) and 2.0 min (75 empty bands) on 4 vCPUs (AMD EPYC).", "Together these used 22 vCPU-minutes."]}}